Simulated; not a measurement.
{"formula": "Cs3Cd2SnF9", "space_group": "P-3m1", "property": "electric field gradients and quadrupole couplings", "method": {"name": "r²SCAN", "program": "dft", "known_error": "In our tests on 74 crystals, 83 quadrupole couplings of various elements lay typically 10% from the measured ones, and within 25% four times in five, though small ones can be far off."}, "notes": ["The gradients are for atoms at rest. Vzz is the tensor's principal value of largest size. A coupling is the size of eQVzz/h, for the isotope's tabulated quadrupole moment Q (Stone, IAEA, INDC(NDS)-0833, 2021). A site's number counts its element's sites in the structure's order.", "Spin–orbit coupling is left out, which can move the gradients at and beside Sn. In our tests it moved some heavy elements' by next to nothing, and Bi's in Bi₂Se₃ by over half.", "The remaining notes are on the crystal's structure and ground state.", "The gap of a halide in r²SCAN is typically 25 to 35% too narrow, by our tests."], "values": {"sites": {"Cs1": {"Vzz_1e21_V_per_m2": 0.027, "asymmetry": 0.0, "Vzz_axis": "along c", "isotope": "133Cs", "quadrupole_coupling_size_MHz": 0.0023, "highest_NQR_line_MHz": 0.0005}, "Cs2": {"Vzz_1e21_V_per_m2": 0.25, "asymmetry": 0.0, "Vzz_axis": "along c", "isotope": "133Cs", "quadrupole_coupling_size_MHz": 0.021, "highest_NQR_line_MHz": 0.004}, "Cd": {"Vzz_1e21_V_per_m2": 0.32, "asymmetry": 0.0}, "Sn": {"Vzz_1e21_V_per_m2": -0.33, "asymmetry": 0.0}, "F1": {"Vzz_1e21_V_per_m2": 8.65, "asymmetry": 0.0}, "F2": {"Vzz_1e21_V_per_m2": 6.98, "asymmetry": 0.0}}}, "structure": {"cell": {"a": 6.445, "c": 7.91}, "sites": [["Cs", "1a", 0, 0, 0], ["Cs", "2d", "1/3", "2/3", 0.3297], ["Cd", "2d", "1/3", "2/3", 0.8412], ["Sn", "1b", 0, 0, 0.5], ["F", "3e", 0.5, 0, 0], ["F", "6i", 0.1716, 0.8284, 0.6749]], "relaxed_in": "r²SCAN", "starting_structure": "a calculated one from the Alexandria database"}, "ground_state": {"method": "r²SCAN", "program": "dft", "energy_above_hull_meV_per_atom": 44, "magnetic_order": "none"}, "run_times": {"this_property": ["r²SCAN single point with electric field gradients (15 atoms, 144 k-points): 19 s on 4 vCPUs (Intel Xeon)."]}}